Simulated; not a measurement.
{"formula": "HfGeO4", "space_group": "I4_1/a", "property": "the elastic constants, and the bulk, shear and Young's moduli, in a hybrid", "method": {"name": "small strains in a hybrid, starting from the crystal as relaxed in r²SCANh", "program": "dft", "run_in": "r²SCANh", "as_run": ["The DFT code strained the relaxed crystal in r²SCANh. Its stresses are corrected for a coarse k-mesh by runs of r²SCAN."], "in_general": "The crystal is strained slightly along each independent direction, in the hybrid that relaxed it and its own magnetic order. Each cell's atoms are relaxed on a coarse k-mesh, and r²SCAN's change of stress on a fine one corrects for that, except in a magnetic or correlated insulator, or where a strain nearly closes r²SCAN's gap. The moduli are Hill's means at 0 K. The DFT code relaxes the crystal and each strained cell's atoms, and gives the stresses. Our own scripts combine them and fit the constants."}, "notes": ["The DFT code strained the relaxed crystal in r²SCANh. Its stresses are corrected for a coarse k-mesh by runs of r²SCAN."], "values": {"bulk_modulus_in_GPa": 245, "shear_modulus_in_GPa": 108, "Young's_modulus_in_GPa": 284}, "structure": {"origin_choice": 2, "cell": {"a": 4.844, "c": 10.491}, "sites": [["Hf", "4a", 0, 0.25, 0.125], ["Ge", "4b", 0, 0.25, 0.625], ["O", "16f", 0.1718, 0.0179, 0.2933]], "relaxed_in": "r²SCANh", "starting_structure": "a measured one from the Crystallography Open Database"}, "notes_on_the_results": {"notes": ["Elastic constants in GPa (atoms relaxed under strains of about 1%, x along a and y in the plane of a and b): C₁₁ = 456, C₁₂ = 188, C₁₃ = 148, C₃₃ = 353, C₄₄ = 88.3, C₆₆ = 119, C₁₆ = 24.9.", "A polycrystal, by Hill's mean: bulk modulus 245 GPa, shear modulus 108 GPa, Young's modulus 284 GPa, Poisson's ratio 0.31.", "Held at the hybrid's lattice and not its own, and with its atoms relaxed, r²SCAN gives a bulk modulus of 246 GPa and a shear modulus of 106 GPa."]}, "run_times": {"this_calculation": ["r²SCAN relaxation in a fixed cell for the elastic constants (12 atoms, 144 k-points, 3 steps): 11 s on 4 vCPUs (AMD EPYC).", "r²SCAN relaxation in a fixed cell for the elastic constants, 4 runs (12 atoms, 144 k-points): from 10 s (4 steps) to 35 s (5 steps) on 16 vCPUs, summing to 67 s.", "r²SCANh relaxation in a fixed cell for the elastic constants, 4 runs (12 atoms, 32 k-points): from 12 s (2 steps) to 17 s (4 steps) on 16 vCPUs (Intel Xeon), summing to 63 s.", "r²SCAN single point for the elastic constants, 8 runs (12 atoms): from 4 s (32 k-points) to 14 s (144 k-points) on 4 vCPUs (AMD EPYC), summing to 63 s.", "Together these used 40 vCPU-minutes."]}}